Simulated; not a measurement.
{"material": "amorphous C₆₄Si₁₇H₁₄N₅ at 2.744 g/cm³", "nominal_atomic_percent": {"C": 64.0, "H": 14.0, "N": 5.0, "Si": 17.0}, "how_its_cells_were_made": "Learned potentials (NEPs) cooled 6 melts of about 112 atoms (starting temperature 4000 K) at 8.8 to 35 K/ps, at the stated density. Of several coolings of each, the amorphous one of lowest energy was annealed by the learned potential PET-MAD. The amorphous ones were 3 from NEP89. VASP, in r²SCAN+rVV10 without spin, then relaxed each glass's atoms at 0 K. Springs hindered gas molecules from forming while it was hot. The density is an input. So fast a quench leaves far more dangling bonds than a real film has, and the composition may really crystallise or unmix.", "cell": "Number 1 of 3. One cell's values scatter about the glass's.", "atoms_in_the_cell": {"C": 70, "H": 15, "N": 5, "Si": 19}, "structure": {"method": "A learned potential's quench, last relaxed in r²SCAN+rVV10 by our DFT code.", "cubic_cell_side_angstrom": 9.595, "positions_angstrom": {"C": [[8.51, 7.36, 4.66], [1.42, 9.48, 6.28], [6.91, 5.88, 5.44], [8.79, 1.45, 9.25], [2.01, 6.64, 7.67], [9.2, 6.55, 1.21], [3.53, 7.55, 5.02], [2.22, 4.12, 4.89], [1.26, 5.15, 2.42], [4.79, 2.43, 8.05], [7.07, 2.57, 2.77], [9.0, 7.78, 1.78], [7.32, 4.65, 5.95], [2.09, 9.36, 3.94], [6.68, 7.44, 1.71], [0.42, 3.76, 6.89], [2.1, 1.29, 8.19], [3.9, 3.82, 2.2], [9.47, 0.19, 9.56], [8.16, 5.7, 1.0], [7.29, 0.16, 2.34], [2.98, 8.07, 3.85], [8.85, 3.74, 7.78], [6.15, 5.87, 4.29], [0.22, 4.38, 3.28], [6.52, 2.62, 1.35], [0.84, 3.77, 4.53], [1.15, 1.28, 1.72], [3.57, 0.96, 5.62], [0.58, 8.56, 2.11], [6.77, 3.89, 0.5], [0.29, 8.89, 8.42], [7.74, 8.34, 1.98], [9.54, 2.64, 0.23], [4.26, 0.8, 2.12], [0.51, 0.16, 1.23], [1.63, 4.28, 7.24], [9.31, 3.99, 9.23], [4.96, 5.37, 7.91], [0.01, 8.22, 4.68], [5.97, 5.06, 1.1], [3.55, 6.17, 5.19], [8.16, 4.44, 0.44], [0.92, 5.96, 1.06], [0.97, 2.5, 1.12], [5.98, 4.74, 3.5], [4.12, 3.07, 9.3], [9.12, 8.44, 7.16], [1.04, 4.91, 9.54], [2.25, 0.34, 5.31], [0.16, 3.2, 5.55], [0.81, 8.72, 3.59], [5.31, 7.84, 1.96], [7.62, 4.53, 7.37], [8.44, 2.51, 5.44], [8.23, 1.31, 4.54], [2.71, 3.85, 6.34], [2.56, 5.48, 4.47], [6.85, 3.64, 3.75], [7.75, 7.05, 5.79], [1.62, 9.53, 7.74], [8.01, 7.62, 7.05], [6.92, 6.15, 1.35], [0.29, 8.7, 6.0], [1.93, 5.24, 8.34], [5.06, 4.86, 2.31], [7.69, 1.4, 3.17], [2.08, 5.95, 3.29], [7.44, 3.58, 5.05], [2.77, 7.11, 2.79]], "H": [[5.71, 6.8, 3.97], [5.38, 5.5, 0.29], [1.28, 1.99, 8.3], [8.26, 6.83, 3.76], [2.43, 6.44, 6.69], [9.29, 3.63, 2.68], [9.05, 5.07, 3.65], [9.01, 0.58, 4.63], [7.37, 7.44, 7.91], [1.01, 6.92, 7.38], [0.56, 7.94, 8.91], [7.66, 5.53, 7.82], [5.08, 3.79, 5.63], [5.45, 6.34, 7.9], [2.56, 1.26, 9.18]], "N": [[3.1, 8.41, 0.23], [5.83, 9.04, 4.78], [6.87, 0.89, 7.07], [4.51, 8.79, 7.5], [5.89, 0.1, 9.52]], "Si": [[4.67, 2.44, 1.31], [4.17, 6.4, 1.85], [5.45, 0.64, 8.01], [4.25, 4.93, 6.31], [3.21, 3.09, 3.67], [2.93, 8.24, 8.13], [3.26, 2.17, 7.03], [6.67, 0.82, 5.38], [4.4, 8.9, 5.8], [8.27, 1.93, 7.41], [2.15, 3.92, 1.28], [1.97, 7.55, 1.24], [2.57, 1.11, 2.82], [5.53, 9.3, 3.07], [7.13, 1.02, 0.69], [3.62, 4.92, 9.14], [4.82, 2.11, 4.82], [4.56, 9.09, 0.87], [6.01, 3.87, 8.29]]}}, "density": {"method": "It's an input.", "g_per_cm3": 2.74}, "pressure": {"method": "The static pressure at that density, in r²SCAN+rVV10 by our DFT code.", "known_error": "It was within 1.5 GPa of VASP's in 19 films. It depends on the quench, and isn't a prediction of a deposited film's stress.", "caution": "Some of these results are doubtful; see the notes after them.", "gpa": 11.8, "notes_on_the_results": {"caution": ["At this density the quenched network is strongly compressed, so the values below aren't those of a film that is free of stress."]}}, "thermal_conductivity": {"method": "Calculated by the harmonic theory of Allen and Feldman, in r²SCAN+rVV10 without spin, by our plane-wave PAW DFT code. That relaxed the cell's atoms again at its volume, to 0.003 eV/Å, and found its force constants by perturbation theory, at 500 eV and the k-point (¼, ¼, ¼). They were interpolated to 4×4×4 wavevectors. The long-ranged forces of the Born charges are left out in this cell, where the filled and empty levels at that k-point, which may be a defect's, lie within 0.5 eV, and the levels there are smeared by 0.05 eV. A mode's diffusivity sums its couplings to the others by the heat flux, and we gave that sum's delta function a Gaussian's standard deviation of 2.4 meV, which is four spacings of the lower half of the modes. The modes have Bose–Einstein statistics, and the structure is frozen at every temperature. Anharmonicity, the long free paths of sound waves, any electrons' heat and a film's interfaces are left out.", "known_error": "It failed its check, and can read far too low. For 17 films of silicon nitride, silicon and carbon at room temperature, it gave a median 0.7 of the measured value, and 0.4 to 1.0 for eight in ten. It told them apart no better than one constant does. Hydrogenated silicon came out at a third of the measured value, and a bulk diamond-like carbon at under a tenth. Three carbon films read 0.8 to 1.5 at room temperature, and 0.4 to 0.9 at 100 K.", "cautions": ["Some of these results are doubtful; see the notes after them."], "at_300_k_w_per_m_k": 1.28, "along_x_y_and_z_at_300_k_w_per_m_k": [1.13, 1.32, 1.4], "by_temperature_w_per_m_k": {"100 K": 0.424, "150 K": 0.713, "200 K": 0.951, "250 K": 1.14, "300 K": 1.28, "400 K": 1.48, "500 K": 1.61, "600 K": 1.69}, "notes_on_the_results": {"cautions": ["In this cell, halving or doubling the Gaussian changes the value at 100 K by 18%."]}}, "notes_on_the_results": {"remarks": ["3 of the 6 melts ended with crystallites or stacked layers, and are left out."]}, "run_times": ["r²SCAN+rVV10 relaxation, perturbation theory and Allen–Feldman sums in our DFT code (109 atoms): 356 s on 16 vCPUs (AMD EPYC)."]}